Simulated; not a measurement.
{"material": "amorphous Sn₇₈Ga₁₃Zn₉ oxide", "nominal_atomic_percent": {"Ga": 4.57, "O": 64.85, "Sn": 27.42, "Zn": 3.16}, "how_its_cells_were_made": "The learned potential PET-MAD-S 1.6 cooled 6 melts of about 98 atoms (starting temperature 3100 to 3700 K) at 68 to 82 K/ps, with its pressure corrected to DFT's, to 45% of their starting temperature, and then to 300 K in a few ps. VASP, in r²SCAN+rVV10 without spin, then relaxed each glass's atoms and volume at 0 K. Springs kept the hot anions from pairing. So fast a quench leaves more disorder than a real glass has, and the composition may really crystallise or unmix.", "cell": "Number 1 of 6. One cell's values scatter about the glass's.", "atoms_in_the_cell": {"Ga": 4, "O": 63, "Sn": 27, "Zn": 3}, "structure": {"method": "A learned potential's quench, last relaxed in r²SCAN+rVV10 by our DFT code.", "cubic_cell_side_angstrom": 10.599, "positions_angstrom": {"Ga": [[2.5, 1.01, 9.51], [5.35, 0.75, 2.44], [6.11, 4.32, 2.8], [1.25, 9.36, 7.72]], "O": [[4.14, 2.27, 8.83], [9.08, 6.43, 4.73], [6.46, 6.17, 6.77], [4.29, 1.53, 3.86], [6.87, 8.45, 3.17], [4.27, 4.04, 3.08], [8.68, 6.64, 1.32], [4.13, 4.41, 0.2], [3.19, 6.97, 3.51], [1.43, 10.1, 9.37], [1.17, 10.5, 1.68], [3.08, 9.51, 3.93], [4.55, 7.97, 5.55], [1.82, 0.21, 6.67], [1.08, 5.45, 4.91], [4.78, 2.01, 1.17], [2.77, 5.1, 8.17], [8.44, 3.62, 9.35], [5.75, 4.45, 8.79], [8.76, 0.57, 5.27], [8.03, 6.21, 9.5], [8.69, 9.89, 9.03], [1.01, 8.18, 4.99], [4.96, 7.54, 8.89], [1.99, 7.65, 7.43], [4.48, 7.3, 1.28], [1.11, 7.91, 1.83], [9.44, 1.18, 2.85], [8.08, 4.76, 3.06], [10.18, 3.07, 4.9], [4.44, 0.62, 6.4], [9.28, 9.46, 0.94], [10.51, 7.71, 9.6], [1.0, 0.5, 4.28], [1.66, 2.26, 8.36], [4.09, 10.39, 9.6], [10.18, 9.62, 6.86], [6.87, 4.06, 1.03], [4.71, 9.72, 1.84], [0.35, 4.3, 7.55], [0.1, 4.72, 10.09], [6.86, 1.43, 7.02], [1.97, 2.13, 0.32], [10.05, 6.61, 7.12], [2.4, 6.71, 10.14], [9.85, 1.55, 10.49], [5.99, 6.04, 3.68], [9.85, 3.49, 1.77], [6.32, 9.67, 7.98], [1.87, 2.53, 2.92], [6.29, 0.09, 4.19], [6.81, 2.79, 3.84], [7.18, 0.63, 1.83], [8.22, 4.17, 6.4], [3.47, 5.24, 5.58], [1.98, 4.86, 2.14], [7.76, 8.67, 6.23], [9.67, 1.57, 7.55], [2.3, 2.65, 5.61], [5.01, 3.37, 6.23], [6.63, 1.41, 9.75], [6.88, 8.97, 0.08], [9.54, 8.91, 3.74]], "Sn": [[8.62, 8.0, 10.24], [1.05, 9.29, 3.28], [10.38, 2.91, 8.93], [2.94, 0.6, 5.02], [9.67, 8.05, 5.73], [8.84, 4.76, 0.46], [0.41, 1.73, 1.62], [5.33, 0.74, 8.25], [3.18, 3.25, 1.49], [2.56, 6.62, 1.52], [10.0, 4.92, 5.91], [3.16, 3.38, 7.32], [8.13, 0.33, 0.07], [2.41, 4.15, 4.13], [2.56, 7.03, 5.52], [5.81, 1.76, 5.3], [8.8, 2.97, 3.46], [0.96, 6.12, 8.73], [5.66, 3.15, 10.29], [7.48, 4.94, 8.03], [4.93, 8.78, 10.55], [8.1, 10.26, 3.43], [4.77, 8.25, 3.33], [7.9, 6.74, 3.19], [0.06, 1.21, 5.88], [5.88, 8.01, 7.07], [8.23, 10.5, 7.18]], "Zn": [[0.64, 9.15, 0.27], [5.42, 5.18, 5.46], [4.13, 5.82, 9.36]]}}, "density": {"method": "The volume that VASP's r²SCAN+rVV10 gave after the learned potential's quench.", "known_error": "It was 4% from the measured density (root mean square) in 45 oxide glasses and dense films.", "g_per_cm3": 6.54}, "thermal_conductivity": {"method": "Calculated by the harmonic theory of Allen and Feldman, in r²SCAN+rVV10 without spin, by our plane-wave PAW DFT code. That relaxed the cell's atoms again at its volume, to 0.003 eV/Å, and found its force constants by perturbation theory, at 500 eV and Γ. They were interpolated to 4×4×4 wavevectors, with the long-ranged forces of the Born charges. A mode's diffusivity sums its couplings to the others by the heat flux, and we gave that sum's delta function a Gaussian's standard deviation of 1.1 meV, which is four spacings of the lower half of the modes. The modes have Bose–Einstein statistics, and the structure is frozen at every temperature. Anharmonicity, the long free paths of sound waves, any electrons' heat and a film's interfaces are left out.", "known_error": "It usually reads low, and it failed its check on films. For about 55 bulk oxide glasses at room temperature, it gave a median 0.8 of the measured value, and 0.65 to 1.1 for eight in ten. About a quarter of those were measured as diffusivities, which we multiplied by our own heat capacities. For 19 oxide and nitride films the median was 0.8 too, but that range was 0.5 to 1.6, and it predicted the changes between one laboratory's films no better than assuming none. In–Zn and In–Ga–Zn oxides read 0.45 to 0.75, and no oxide of Hf or Zr could be checked. Other temperatures are nearly unchecked, and the cold values can be much lower still, as Si₃N₄'s was at 100 K.", "at_300_k_w_per_m_k": 0.862, "along_x_y_and_z_at_300_k_w_per_m_k": [0.835, 0.85, 0.901], "by_temperature_w_per_m_k": {"100 K": 0.457, "150 K": 0.617, "200 K": 0.729, "250 K": 0.807, "300 K": 0.862, "400 K": 0.93, "500 K": 0.967, "600 K": 0.989}}, "dielectric_response": {"method": "Perturbation theory in r²SCAN+rVV10 by our DFT code, on a shifted 2×2×2 mesh, with the ions' part from the harmonic modes at Γ. One soft mode can dominate that part in a cell.", "known_error": "These weren't themselves checked against measurements. In 356 oxide cells both constants were a median 2% above those of a method in VASP, whose static constant erred by about 25% against measured oxides. That one was 1.6 to 1.8 times too high for five of nine films with much La or Zr, and only 0.4 to 0.6 of the four highest measured constants, those of Nb₂O₅, SrTa₂O₆, LaLuO₃ and a bismuth borate.", "electronic_dielectric_constant": 4.36, "static_dielectric_constant": 13.9, "mean_born_charges_e": {"Ga": 3.15, "O": -2.09, "Sn": 4.16, "Zn": 2.29}}, "run_times": ["r²SCAN+rVV10 relaxation, perturbation theory with a field and Allen–Feldman sums in our DFT code (97 atoms): 666 s on 16 vCPUs (AMD EPYC)."]}